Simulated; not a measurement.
{"series": "Wurtzites with 4 Ca on cation sites and 4 Si on cation sites, in a cell of 48 formula units, stress-free", "what_changes": "the host", "about": "These values are gathered from the members' own records, and the series may have further members that aren't given here. A pair of members is compared in the methods that have both. The methods disagree on it if two put it in opposite orders, each by more than any stated margin, and it's otherwise too close to tell if one is within that margin. Signs are counted likewise. A percentage is null where the mean size is within the margin. Agreement between methods doesn't show that they're right.", "quantities": [{"quantity": "the rock salt phase's energy over the wurtzite phase's, in meV per formula unit", "methods_and_checks": ["DFT, from structures that the learned potential PET-MAD proposed. Each semilocal functional has its own relaxations, and any other method is a single point on those of r²SCAN+rVV10. Rock salt's cations are always quasi-random. The nearest checks against measurements follow, for r²SCAN+rVV10. The dopant's share past which rock salt is lower than wurtzite, against where it first appears in films: 33% off on 4 values (mark 25%). This missed our marks. It's 49% against 35 to 40% in AlScN, 37% against 58% in ZnMgO, and 19% against 30% in AlCrN."], "members": [{"member": "AlN", "r²SCAN+rVV10": 345.5, "r²SCAN": 388.0, "PBEsol": 242.5, "LDA": 227.7, "HSE06": 341.2}, {"member": "GaN", "r²SCAN+rVV10": 711.8, "r²SCAN": 762.0, "PBEsol": 661.2, "LDA": 671.7, "HSE06": 772.0}, {"member": "Al0.67Sc0.33N", "r²SCAN+rVV10": 174.0, "r²SCAN": 217.9, "PBEsol": 99.4, "LDA": 75.4, "HSE06": 190.5}], "agreement": {"margin": 2.0, "all methods": {"on_each_member's_sign": {"agree": 3, "disagree": 0}, "on_each_pair's_order": {"agree": 3, "disagree": 0}}, "r²SCAN against r²SCAN+rVV10": {"on_each_member's_sign": {"agree": 3, "disagree": 0}, "on_each_pair's_order": {"agree": 3, "disagree": 0}, "mean_difference": 45.5, "mean_absolute_difference_as_percent_of_the_mean_size": 11.1, "mean_absolute_difference_in_changes_between_members_as_percent_of_their_mean_size": 1.4}, "PBEsol against r²SCAN+rVV10": {"on_each_member's_sign": {"agree": 3, "disagree": 0}, "on_each_pair's_order": {"agree": 3, "disagree": 0}, "mean_difference": -76.1, "mean_absolute_difference_as_percent_of_the_mean_size": 18.5, "mean_absolute_difference_in_changes_between_members_as_percent_of_their_mean_size": 9.7}, "LDA against r²SCAN+rVV10": {"on_each_member's_sign": {"agree": 3, "disagree": 0}, "on_each_pair's_order": {"agree": 3, "disagree": 0}, "mean_difference": -85.5, "mean_absolute_difference_as_percent_of_the_mean_size": 20.8, "mean_absolute_difference_in_changes_between_members_as_percent_of_their_mean_size": 14.4}, "HSE06 against r²SCAN+rVV10": {"on_each_member's_sign": {"agree": 3, "disagree": 0}, "on_each_pair's_order": {"agree": 3, "disagree": 0}, "mean_difference": 24.1, "mean_absolute_difference_as_percent_of_the_mean_size": 6.6, "mean_absolute_difference_in_changes_between_members_as_percent_of_their_mean_size": 12.0}}}, {"quantity": "the wurtzite phase's gap, in eV", "methods_and_checks": ["DFT, from structures that the learned potential PET-MAD proposed. Each semilocal functional has its own relaxations, and any other method is a single point on those of r²SCAN+rVV10. The gap counts a defect's level. The nearest checks against measurements follow. The HSE06 gap, against AlScN, AlBN, AlYN and ZnMgO films: 12% off on 13 values (mark 10%); the changes are 39% off; 7 of 8 go the right way. This missed our marks."], "members": [{"member": "AlN", "r²SCAN+rVV10": 3.6, "r²SCAN": 3.6, "PBEsol": 2.96, "LDA": 3.19, "HSE06": 4.39}, {"member": "GaN", "r²SCAN+rVV10": 2.02, "r²SCAN": 2.02, "PBEsol": 1.56, "LDA": 1.78, "HSE06": 2.94}, {"member": "Al0.67Sc0.33N", "r²SCAN+rVV10": 2.54, "r²SCAN": 2.56, "PBEsol": 2.21, "LDA": 2.19, "HSE06": 3.45}], "agreement": {"margin": 0.03, "all methods": {"on_each_member's_sign": {"agree": 3, "disagree": 0}, "on_each_pair's_order": {"agree": 3, "disagree": 0}}, "r²SCAN against r²SCAN+rVV10": {"on_each_member's_sign": {"agree": 3, "disagree": 0}, "on_each_pair's_order": {"agree": 3, "disagree": 0}, "mean_difference": 0.00667, "mean_absolute_difference_as_percent_of_the_mean_size": 0.2, "mean_absolute_difference_in_changes_between_members_as_percent_of_their_mean_size": 1.3}, "PBEsol against r²SCAN+rVV10": {"on_each_member's_sign": {"agree": 3, "disagree": 0}, "on_each_pair's_order": {"agree": 3, "disagree": 0}, "mean_difference": -0.477, "mean_absolute_difference_as_percent_of_the_mean_size": 17.5, "mean_absolute_difference_in_changes_between_members_as_percent_of_their_mean_size": 19.6}, "LDA against r²SCAN+rVV10": {"on_each_member's_sign": {"agree": 3, "disagree": 0}, "on_each_pair's_order": {"agree": 3, "disagree": 0}, "mean_difference": -0.333, "mean_absolute_difference_as_percent_of_the_mean_size": 12.3, "mean_absolute_difference_in_changes_between_members_as_percent_of_their_mean_size": 10.8}, "HSE06 against r²SCAN+rVV10": {"on_each_member's_sign": {"agree": 3, "disagree": 0}, "on_each_pair's_order": {"agree": 3, "disagree": 0}, "mean_difference": 0.873, "mean_absolute_difference_as_percent_of_the_mean_size": 32.1, "mean_absolute_difference_in_changes_between_members_as_percent_of_their_mean_size": 8.2}}}, {"quantity": "the barrier to uniform reversal by the layered hexagonal structure, in meV per formula unit", "methods_and_checks": ["DFT, from structures that the learned potential PET-MAD proposed. Each semilocal functional has its own relaxations, and any other method is a single point on those of r²SCAN+rVV10. A barrier is its top over the starting state, so it leaves out the larger climb from any lower structure on the way. Barriers have no measured values. The nearest checks against measurements follow, for r²SCAN+rVV10. The steepest slope of a uniform reversal's energy against its polarisation, in stress-free cells, against alloy films' coercive fields: 4.0 times as large on 9 values (mark 50%). This missed our marks. In clamped AlScN it's 6 times. Films switch by nuclei and moving walls. That slope's relative changes, against those of coercive fields: the changes are 39% off; 12 of 14 go the right way. This met our marks."], "members": [{"member": "AlN", "r²SCAN+rVV10": 249.0, "r²SCAN": 258.5, "PBEsol": 206.5, "LDA": 204.1, "HSE06": 246.1}, {"member": "GaN", "r²SCAN+rVV10": 429.0, "r²SCAN": 438.0, "PBEsol": 397.4, "LDA": 409.1, "HSE06": 435.8}, {"member": "Al0.67Sc0.33N", "r²SCAN+rVV10": 118.8, "r²SCAN": 124.3, "PBEsol": 83.0, "LDA": 75.2, "HSE06": 118.3}], "agreement": {"margin": 2.0, "all methods": {"on_each_member's_sign": {"agree": 3, "disagree": 0}, "on_each_pair's_order": {"agree": 3, "disagree": 0}}, "r²SCAN against r²SCAN+rVV10": {"on_each_member's_sign": {"agree": 3, "disagree": 0}, "on_each_pair's_order": {"agree": 3, "disagree": 0}, "mean_difference": 8.0, "mean_absolute_difference_as_percent_of_the_mean_size": 3.0, "mean_absolute_difference_in_changes_between_members_as_percent_of_their_mean_size": 1.3}, "PBEsol against r²SCAN+rVV10": {"on_each_member's_sign": {"agree": 3, "disagree": 0}, "on_each_pair's_order": {"agree": 3, "disagree": 0}, "mean_difference": -36.6, "mean_absolute_difference_as_percent_of_the_mean_size": 13.8, "mean_absolute_difference_in_changes_between_members_as_percent_of_their_mean_size": 3.5}, "LDA against r²SCAN+rVV10": {"on_each_member's_sign": {"agree": 3, "disagree": 0}, "on_each_pair's_order": {"agree": 3, "disagree": 0}, "mean_difference": -36.1, "mean_absolute_difference_as_percent_of_the_mean_size": 13.6, "mean_absolute_difference_in_changes_between_members_as_percent_of_their_mean_size": 8.1}, "HSE06 against r²SCAN+rVV10": {"on_each_member's_sign": {"agree": 3, "disagree": 0}, "on_each_pair's_order": {"agree": 3, "disagree": 0}, "mean_difference": 1.13, "mean_absolute_difference_as_percent_of_the_mean_size": 1.3, "mean_absolute_difference_in_changes_between_members_as_percent_of_their_mean_size": 3.1}}}, {"quantity": "the barrier on the lowest free path found, in meV per formula unit", "methods_and_checks": ["DFT, from structures that the learned potential PET-MAD proposed. Each semilocal functional has its own relaxations, and any other method is a single point on those of r²SCAN+rVV10. A barrier is its top over the starting state, so it leaves out the larger climb from any lower structure on the way. On a free path the rows of atoms needn't reverse in step, so its barrier depends on the cell's size. The main method is r²SCAN+rVV10. The other methods have only the saddle that is highest in the main one. Barriers have no measured values. The nearest checks against measurements follow, for r²SCAN+rVV10. The steepest slope of a uniform reversal's energy against its polarisation, in stress-free cells, against alloy films' coercive fields: 4.0 times as large on 9 values (mark 50%). This missed our marks. In clamped AlScN it's 6 times. Films switch by nuclei and moving walls. That slope's relative changes, against those of coercive fields: the changes are 39% off; 12 of 14 go the right way. This met our marks."], "members": [{"member": "AlN", "r²SCAN+rVV10": 79.9, "r²SCAN": 76.9, "PBEsol": 76.1, "LDA": 79.0, "HSE06": 76.4}, {"member": "GaN", "r²SCAN+rVV10": 96.3, "r²SCAN": 91.3, "PBEsol": 90.1, "LDA": 96.1, "HSE06": 88.3}, {"member": "Al0.67Sc0.33N", "r²SCAN+rVV10": 59.4, "r²SCAN": 57.5, "PBEsol": 55.9, "LDA": 54.1, "HSE06": 56.5}], "agreement": {"margin": 2.0, "all methods": {"on_each_member's_sign": {"agree": 3, "disagree": 0}, "on_each_pair's_order": {"agree": 3, "disagree": 0}}, "r²SCAN against r²SCAN+rVV10": {"on_each_member's_sign": {"agree": 3, "disagree": 0}, "on_each_pair's_order": {"agree": 3, "disagree": 0}, "mean_difference": -3.3, "mean_absolute_difference_as_percent_of_the_mean_size": 4.2, "mean_absolute_difference_in_changes_between_members_as_percent_of_their_mean_size": 8.4}, "PBEsol against r²SCAN+rVV10": {"on_each_member's_sign": {"agree": 3, "disagree": 0}, "on_each_pair's_order": {"agree": 3, "disagree": 0}, "mean_difference": -4.5, "mean_absolute_difference_as_percent_of_the_mean_size": 5.7, "mean_absolute_difference_in_changes_between_members_as_percent_of_their_mean_size": 7.3}, "LDA against r²SCAN+rVV10": {"on_each_member's_sign": {"agree": 3, "disagree": 0}, "on_each_pair's_order": {"agree": 3, "disagree": 0}, "mean_difference": -2.13, "mean_absolute_difference_as_percent_of_the_mean_size": 2.7, "mean_absolute_difference_in_changes_between_members_as_percent_of_their_mean_size": 13.8}, "HSE06 against r²SCAN+rVV10": {"on_each_member's_sign": {"agree": 3, "disagree": 0}, "on_each_pair's_order": {"agree": 3, "disagree": 0}, "mean_difference": -4.8, "mean_absolute_difference_as_percent_of_the_mean_size": 6.1, "mean_absolute_difference_in_changes_between_members_as_percent_of_their_mean_size": 13.8}}}, {"quantity": "the polarisation that reverses by the layered hexagonal structure, in μC/cm²", "methods_and_checks": ["DFT, from structures that the learned potential PET-MAD proposed. Each semilocal functional has its own relaxations, and any other method is a single point on those of r²SCAN+rVV10. The nearest checks against measurements follow, for r²SCAN+rVV10. The polarisation, against the remanent one of AlScN, AlBN, AlYN, AlGdN, GaScN and ZnMgO films: 7% off on 15 values (mark 10%); the changes are 37% off; 6 of 6 go the right way. This met our marks."], "members": [{"member": "AlN", "r²SCAN+rVV10": 132.8, "r²SCAN": 132.6, "PBEsol": 131.7, "LDA": 133.8}, {"member": "GaN", "r²SCAN+rVV10": 132.5, "r²SCAN": 131.8, "PBEsol": 132.1, "LDA": 134.8}, {"member": "Al0.67Sc0.33N", "r²SCAN+rVV10": 108.3, "r²SCAN": 109.0, "PBEsol": 106.5, "LDA": 105.6}], "agreement": {"margin": 0.3, "all methods": {"on_each_member's_sign": {"agree": 3, "disagree": 0}, "on_each_pair's_order": {"agree": 2, "disagree": 1}}, "r²SCAN against r²SCAN+rVV10": {"on_each_member's_sign": {"agree": 3, "disagree": 0}, "on_each_pair's_order": {"agree": 2, "disagree": 0, "too_close_to_tell": 1}, "mean_difference": -0.0667, "mean_absolute_difference_as_percent_of_the_mean_size": 0.4, "mean_absolute_difference_in_changes_between_members_as_percent_of_their_mean_size": 5.7}, "PBEsol against r²SCAN+rVV10": {"on_each_member's_sign": {"agree": 3, "disagree": 0}, "on_each_pair's_order": {"agree": 2, "disagree": 0, "too_close_to_tell": 1}, "mean_difference": -1.1, "mean_absolute_difference_as_percent_of_the_mean_size": 0.9, "mean_absolute_difference_in_changes_between_members_as_percent_of_their_mean_size": 5.7}, "LDA against r²SCAN+rVV10": {"on_each_member's_sign": {"agree": 3, "disagree": 0}, "on_each_pair's_order": {"agree": 2, "disagree": 0, "too_close_to_tell": 1}, "mean_difference": 0.2, "mean_absolute_difference_as_percent_of_the_mean_size": 1.6, "mean_absolute_difference_in_changes_between_members_as_percent_of_their_mean_size": 20.4}}}]}